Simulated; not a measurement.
{"formula": "WCrMn", "space_group": "Imma", "property": "magnetic ground state among collinear orders", "method": {"name": "r²SCAN", "program": "dft", "known_error": "On metals of V to Ni other than oxides and halides in our tests, it told rightly whether a magnet has a net moment or is an antiferromagnet in 82 of 96, made strong magnets' net moments 14% too large on average, and gave moments to 13 of 22 that have no magnetic order. Its competing phases and elements may have used any of our builds. Put on one zero, their energies agreed within 0.13 meV per atom in nine of ten, but about one magnetic run in fifty ended in another state."}, "notes": ["The moments are spins alone, and a site's is that within a sphere whose radius is about 0.4 of its atom's shortest bond.", "The values with spin–orbit coupling rest on a further run, with no atom moved and the spins started along c. All the others leave it out.", "r²SCAN puts the magnetic metals Cr, Fe and Co too low in energy beside many of their compounds, so one that has been made can seem unstable, most of all where that element is among its competing phases.", "Plain r²SCAN's moments in the antiferromagnetic metals that we tested were about right where the measured ones are large, but 1 to 2 μB too high where those are about 2 μB or less. Plain r²SCAN also gives moments, small or large, to many metals that have no magnetic order."], "caution": "Some of these results are doubtful; see the notes after them.", "values": {"magnetic_order": "antiferromagnetic", "kind_of_order_is_decided_in_this_method": true, "net_moment_μB_per_formula_unit": 0.0, "site_moments_μB": {"W": [0.03, -0.03], "Cr": [0.58, -0.58, 0.0], "Mn": [2.05, -2.05]}, "with_spin_orbit": {"sizes_of_spin_moments_μB": {"Cr": {"from": 0.0, "to": 0.62}, "Mn": 2.01}}, "without_it_on_the_same_k_points": {"sizes_of_spin_moments_μB": {"Cr": {"from": 0.0, "to": 0.58}, "Mn": 2.04}}, "list_of_orders": [{"order": "the ground state's order (spins opposed in all of the Cr–Mn pairs at 2.39 Å, none of the Mn–Mn pairs at 2.44 Å, none of the Cr–Mn pairs at 4.09 Å and half of the Mn–Mn pairs at 4.11 Å)", "energy_meV_per_magnetic_atom": -1.5}, {"order": "parallel spins on Mn with Cr opposed (0.5 μB on Cr)", "energy_meV_per_magnetic_atom": 0}, {"order": "spins opposed in none of the Mn–Mn pairs at 2.44 Å and all at 4.11 Å (no moment on Cr)", "energy_meV_per_magnetic_atom": 35}, {"order": "spins opposed in all of the Cr–Cr pairs at 2.35 Å, half of the Cr–Mn pairs at 2.39 Å, all of the Mn–Mn pairs at 2.44 Å, half of the Cr–Mn pairs at 4.09 Å and all of the Mn–Mn pairs at 4.11 Å (1.0 μB on Cr)", "energy_meV_per_magnetic_atom": 67}]}, "structure": {"cell": {"a": 4.706, "b": 4.866, "c": 6.743}, "sites": [["W", "4e", 0, 0.25, 0.6252], ["Cr", "4c", 0.25, 0.25, 0.25], ["Mn", "4a", 0, 0, 0]], "relaxed_in": "r²SCAN", "starting_structure": "a calculated one from the Alexandria database"}, "ground_state": {"method": "r²SCAN", "program": "dft", "energy_above_hull_meV_per_atom": 201}, "notes_on_the_results": {"notes": ["By their coarse meshes of k-points, the list's energies can be several meV off.", "Spins are opposed in all of the Cr–Mn pairs at 2.39 Å and in none of the Mn–Mn pairs at 2.43 Å.", "This is the lowest state found from 16 collinear starts. The list's distances and energies, per magnetic atom, are from rougher runs with fewer k-points, on the structure relaxed from parallel spins. With the two compared states relaxed and with the full k-points, this state lies 4.6 meV per magnetic atom below the state whose large Mn spins are parallel. The list leaves out further states, from +42 up. The atoms that count as magnetic here are half of the Cr and all of the Mn.", "By our own fit to the orders' energies, the couplings compete. So a non-collinear order, which this search leaves out, may be lower.", "In its magnetic order, a distortion strains the crystal by up to 0.8%, which is averaged out in the structure that is given."]}}